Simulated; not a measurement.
{"formula": "Hg3ZnS4", "space_group": "P-43m", "property": "point defect", "of": {"defect": "Yb on Hg's site"}, "method": {"name": "r²SCAN+rVV10 supercell at one k-point, searched from several starting structures in PBEsol, corrected for its size, and set against HSE06's band edges", "program": "VASP 6.6.1, with our DFT code for the band edges and the permittivity, and pydefect 0.10.1 for the correction", "known_error": "Levels of a 4f shell weren't checked against measurement, but in r²SCAN Eu's lay 1.1 and 2.9 eV nearer the valence band, in two crystals, than an empirical model of spectra puts them; formation energies were 0.5 eV off for Schottky and Frenkel pairs, nearly all in halides, and a like calculation of neutral oxygen vacancies was 0.8 eV off."}, "notes": ["Charges from +2 to −2 were calculated, in a supercell of 48 atoms whose images lie 10.0 Å apart. There, at one mean-value k-point, away from Γ, VASP relaxed 16 defect structures with PBEsol, and then, with r²SCAN+rVV10, the best at each charge that the defect held. A relaxation stops, often at its first step in the second functional, once it is predicted to gain under 4 meV more in the first or 8 meV in the second, and that gain is counted. One that runs out of steps may have up to 50 meV left. The size correction (after Kumagai and Oba) uses a static permittivity of 18.5, from our DFT code's perturbation theory with r²SCAN. That functional gives this crystal a direct gap of only 0.44 eV, so the permittivity is a rough one, from a coarse k-mesh that avoids the points of high symmetry.", "An electron that might trap itself beside it wasn't sought. Only the nearest neighbours are listed, so longer bonds may be left out."], "caution": "Some of these results are doubtful; see the notes after them.", "structure": {"cell": {"a": 5.757}, "sites": [["Hg", "3c", 0, 0.5, 0.5], ["Zn", "1a", 0, 0, 0], ["S", "4e", 0.2343, 0.2343, 0.2343]], "relaxed_in": "r²SCAN+rVV10", "starting_structure": "a calculated one from the Alexandria database"}, "values": {"stable_charges": null, "transition_levels": null, "formation_energy_with_fermi_level_at_valence_band_top_eV": null, "formation_energy_with_fermi_level_in_mid_gap_eV": null}, "ground_state": {"method": "r²SCAN+rVV10", "program": "our DFT code", "energy_above_hull_meV_per_atom": 42, "magnetic_order": "none"}, "notes_on_the_results": {"notes": ["The band edges are HSE06's, by our DFT code, 1.0 eV apart. Aligned by the mean electrostatic potential, HSE06's valence-band top lies 0.35 eV below r²SCAN+rVV10's, and its conduction-band bottom 0.30 eV above r²SCAN+rVV10's, whose gap is 0.40 eV with the supercell's settings. These values leave out spin–orbit coupling, which narrows the ground state's gap by 0.04 eV. Unless it is said below, a deep level stays put while those edges move, so its depth changes by that edge's shift.", "The defect's levels aren't settled, since at a charge of +2, +1, −1 and −2 a run didn't finish or didn't settle.", "The study goes on without counting those runs of the defect, so none of the numbers below is settled. That leaves no calculated state at a charge of +2, +1, −1 and −2, though one there may be stable. It may lie far lower, so any formation energy below may be far too high, and any charge beyond those that were calculated is a guess. The states that are counted give no level in the gap.", "At a charge of 0, it has 4 S at 2.63 Å, where Hg had 4 S at 2.55 Å.", "Formation energy, not settled: 1.05 eV with the Fermi level in mid-gap (1.05 eV at the valence-band top and 1.05 eV at the conduction-band bottom), under the conditions of growth that favour the defect most, with chemical potentials, counted from the elements at 0 K, of −4.68 eV for Yb and 0.00 eV for Hg, in equilibrium with elemental Hg, solid HgS from the Materials Project and solid Yb₃S₄ (structure by analogy). These energies put the crystal 42 meV per atom above its competing phases of other formulas, so it is taken as level with them, which narrows the chemical potentials' range or fixes them.", "At a charge of +1, −1 and −2 at least one starting structure didn't settle, or rearranged the whole cell, and is left out. Where Yb has a partly filled d or f shell, its levels are less sure, since r²SCAN misplaces such a shell. Spin–orbit coupling is left out, though it is strong in the f shell of Yb. Not every starting structure settled in the search for a distortion that traps a hole at a charge of 0, so a lower state at a charge of +1 may have been missed.", "The remaining notes are on the crystal's structure and ground state.", "In r²SCAN+rVV10, a gap as narrow as this crystal's is often half the real one, or less."]}, "run_times": {"this_property": ["Our DFT code, r²SCAN single point, 2 runs (8 atoms): 4 s (54 k-points) and 6 s (256 k-points) on 4 vCPUs (AMD EPYC).", "Our DFT code, r²SCAN single point with band energies, 3 runs (8 atoms): from 5 s (128 k-points, bands at 2 k-points) to 12 s (128 k-points, bands at 48 k-points) on 4 vCPUs (AMD EPYC), summing to 25 s.", "Our DFT code, HSE06 single point with band energies (8 atoms, 5×5×5 k-mesh, bands at 2 k-points): 45 s on 16 vCPUs (AMD EPYC).", "Our DFT code, r²SCAN DFPT permittivity and Born charges with their ground state (8 atoms, 54 k-points): 1.7 min on 4 vCPUs (AMD EPYC).", "Our DFT code, r²SCAN DFPT Γ-point phonons with their ground state (8 atoms, 54 k-points): 9.4 min on 4 vCPUs (AMD EPYC).", "pydefect, finite-size charge corrections, 14 runs: 2 to 3 s each on 4 vCPUs, summing to 33 s.", "Its runs, timed or not, include those on the perfect crystal, and any on an element, but not those behind its hull of competing phases."]}}